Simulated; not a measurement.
{"formula": "LaRu2Ge2", "space_group": "I4/mmm", "property": "vacancy", "of": {"defect": "La vacancy", "charge": 0}, "method": {"name": "r²SCAN supercell, relaxed in a fixed cell", "program": "dft", "known_error": "In 25 pure metals the vacancy's energy was 0.3 eV from the measured one on average and up to 1.1 eV off; no alloy or metallic compound was checked, and of magnetic compounds only two oxides, whose O vacancies were 0.3 and 0.9 eV too high."}, "notes": ["It is in a supercell of 50 atoms that repeats every 9.6 Å.", "In the compound the chemical potential of La is at most its element's, and wherever it is lower, the vacancy costs less by as much."], "values": {"formation_energy_with_its_atom_put_in_its_element_eV": 4.91, "the_same_with_no_atom_moved_eV": 4.95, "element_as": "double hcp La (space group P6_3/mmc)", "change_of_net_moment_muB": 0.0}, "structure": {"cell": {"a": 4.309, "c": 10.135}, "sites": [["La", "2a", 0, 0, 0], ["Ru", "4d", 0, 0.5, 0.25], ["Ge", "4e", 0, 0, 0.3625]], "relaxed_in": "r²SCAN", "starting_structure": "a calculated one from the Materials Project"}, "ground_state": {"method": "r²SCAN", "program": "dft", "energy_above_hull_meV_per_atom": 0, "magnetic_order": "none"}, "notes_on_the_results": {"notes": ["Relaxing moves the nearest atoms: 8 Ru by under 0.01 Å; 10 Ge by 0.01 Å inwards on average.", "A learned potential (PET-OMat) gave DFT its first guess, and found no other low minimum by pushing the atoms around this vacancy."]}, "run_times": {"this_property": ["The learned potential PET-OMat, relaxations of a supercell with a vacancy (49 atoms, 1 defect position): 39 s on 16 vCPUs (AMD EPYC).", "r²SCAN relaxation in a fixed cell, 2 runs (18 k-points, 4 steps): 31 s (49 atoms) and 49 s (50 atoms) on 16 vCPUs.", "r²SCAN single point, 5 runs: from 24 s (5 atoms, 1,750 k-points) to 2.6 min (49 atoms, 175 k-points) on 16 vCPUs (AMD EPYC), summing to 5.0 min.", "r²SCAN single point (5 atoms, 180 k-points): 9 s on 4 vCPUs (AMD EPYC).", "Together these used 1.9 vCPU-hours.", "Its runs, timed or not, include those on the perfect crystal, but not any shared ones behind its element's energy."]}}